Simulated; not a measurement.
{"material": "GaN/In₀.₃₇₅Ga₀.₆₂₅N on In₀.₁₈₇₅Ga₀.₈₁₂₅N(10−10)", "family": "junctions of wurtzite nitrides and oxides", "design": {"substrate": "In0.1875Ga0.8125N", "face": "10-10", "first": "GaN", "second": "In0.375Ga0.625N"}, "junction": "GaN/In₀.₃₇₅Ga₀.₆₂₅N on In₀.₁₈₇₅Ga₀.₈₁₂₅N(10−10)", "substrate": "In0.1875Ga0.8125N", "face": "10-10", "method": "VASP. Each layer is strained to the substrate's lattice and relaxed in r²SCAN+rVV10. Its band edges are HSE06's, plus the shift that spin–orbit coupling gives the valence edge in r²SCAN. A superlattice of the two, relaxed in r²SCAN, lines them up. An alloy's conduction edge is the centre of its lowest unfolded valley.", "check_against_measurements": {"summary": "Against ten measured wurtzite junctions, all with GaN or ZnO as one side, changes in the barrier for holes were worse than predicting none. That comes from ScAlN on GaN, which missed a second-hand value (Jin et al., 2020, as quoted by Lonergan et al., 2026) by 0.79 eV. Our DFT code gives the same barrier within 0.01, and the cause is unchecked. Scandium was left out of these rules after that was seen. The other nine missed by 0.07 on average, where their measured barriers average only 0.11 and none is over 0.25, so they miss the bar too. Of four barriers for electrons, two came out at about half the measured value, and one at over twice it. Larger barriers are unchecked, and the gaps weren't scored.", "properties": {"barrier for electrons": {"bar": "missed, with only four measured junctions against the six needed, which were 0.18 eV off on barriers that average 0.33", "least_change_taken_as_resolved": "0.35 eV"}, "barrier for holes": {"bar": "missed, with an error in a change of 0.25 eV, or 0.09 without one junction with scandium, where predicting no change has 0.17 and the bar is half of that", "least_change_taken_as_resolved": "0.35 eV"}}, "failed": {"barrier for holes, counting one junction with scandium, which was then left out of the family": "an error in a change of 0.25 eV, against a bar of 0.09 and 0.17 for predicting no change"}}, "limits": "The atoms are at rest and the interfaces abrupt. Each layer is taken as coherent and uniform, whether or not it could be grown so. This method's gaps are mostly too small, by up to about 0.3 eV in cubic III–V compounds, 0.5 in cubic II–VI ones and 0.9 in ZnO, so it can close a narrow gap that is really open. An alloy's small cell can split its top valence bands without any strain, which lifts its valence edge. The small cell also mixes the valleys, so the conduction edge can lie 0.3 eV above the cell's lowest level, and is then uncertain by about 0.1. ", "definition": "A barrier is the step in energy that a carrier meets in passing from the first layer into the second, as the mean of the superlattice's two interfaces. For electrons it is the second layer's conduction edge less the first's, and for holes the first layer's valence edge less the second's.", "barriers_eV": {"HSE06": {"electrons": -0.709, "holes": -0.183}, "HSE06 with spin–orbit coupling": {"electrons": -0.709, "holes": -0.184}}, "alignment_as_calculated": "of type I, with both carriers in the second layer, though its smaller barrier is near enough to zero for the method's error to change the type", "first_layer": {"material": "GaN", "cell": "four atoms", "unstrained_a_by_Vegards_law_A": 3.182, "mean_strain_in_plane_percent": 2.03, "strain_along_growth_axis_percent": -1.25, "mean_tensile_stress_in_plane_GPa": 7.8, "mean_bond_lengths_A": {"Ga–N": 1.965}, "band_gap_eV": {"HSE06": 2.855, "HSE06 with spin–orbit coupling": 2.856}, "HSE06_valleys_above_conduction_edge_eV": {"Γ": [-0.0], "U": [2.32, 2.18, 2.32], "M": [3.62, 3.01, 3.61], "K": [3.26]}, "r2SCAN_splitting_of_top_two_valence_bands_eV": 0.181, "structure_before_relaxing": {"cell_A": [[5.281, 0.0, 0.0], [0.0, 3.25, 0.0], [0.0, -1.625, 2.723]], "symbols": ["Ga", "N", "Ga", "N"], "positions_A": [[1.32, -0.0, 1.815], [3.301, -0.0, 1.815], [3.961, 1.625, 0.908], [0.66, 1.625, 0.908]]}, "structure_after_relaxing": {"cell_A": [[5.281, 0.0, 0.0], [0.0, 3.25, 0.0], [0.0, -1.625, 2.721]], "symbols": ["Ga", "N", "Ga", "N"], "positions_A": [[1.321, -0.001, 1.81], [3.3, 0.0, 1.795], [3.962, 1.626, 0.911], [0.659, 1.625, 0.926]]}}, "second_layer": {"material": "In0.375Ga0.625N", "cell": "one special quasirandom structure of 32 atoms", "unstrained_a_by_Vegards_law_A": 3.317, "mean_strain_in_plane_percent": -1.94, "strain_along_growth_axis_percent": 1.59, "mean_tensile_stress_in_plane_GPa": -6.8, "mean_bond_lengths_A": {"Ga–N": 1.96, "In–N": 2.107}, "band_gap_eV": {"HSE06": 1.963, "HSE06 with spin–orbit coupling": 1.963}, "HSE06_valleys_above_conduction_edge_eV": {"Γ": [0.0], "U": [2.74, 2.9, 2.73], "M": [3.49, 4.01, 3.53], "K": [4.07]}, "r2SCAN_splitting_of_top_two_valence_bands_by_strain_and_the_cells_low_symmetry_eV": 0.111, "structure_before_relaxing": {"cell_A": [[10.562, 0.0, 0.0], [0.0, 6.5, 0.0], [0.0, -3.25, 5.813]], "symbols": ["In", "N", "Ga", "N", "Ga", "N", "In", "N", "Ga", "N", "Ga", "N", "Ga", "N", "Ga", "N", "Ga", "N", "In", "N", "Ga", "N", "Ga", "N", "Ga", "N", "In", "N", "In", "N", "In", "N"], "positions_A": [[1.32, -0.0, 1.938], [3.301, -0.0, 1.938], [3.961, 1.625, 0.969], [0.66, 1.625, 0.969], [1.32, -1.625, 4.844], [3.301, -1.625, 4.844], [3.961, -0.0, 3.875], [0.66, -0.0, 3.875], [1.32, 3.25, 1.938], [3.301, 3.25, 1.938], [3.961, 4.875, 0.969], [0.66, 4.875, 0.969], [1.32, 1.625, 4.844], [3.301, 1.625, 4.844], [3.961, 3.25, 3.875], [0.66, 3.25, 3.875], [6.601, -0.0, 1.938], [8.582, -0.0, 1.938], [9.242, 1.625, 0.969], [5.941, 1.625, 0.969], [6.601, -1.625, 4.844], [8.582, -1.625, 4.844], [9.242, -0.0, 3.875], [5.941, -0.0, 3.875], [6.601, 3.25, 1.938], [8.582, 3.25, 1.938], [9.242, 4.875, 0.969], [5.941, 4.875, 0.969], [6.601, 1.625, 4.844], [8.582, 1.625, 4.844], [9.242, 3.25, 3.875], [5.941, 3.25, 3.875]]}, "structure_after_relaxing": {"cell_A": [[10.562, 0.0, 0.0], [0.0, 6.5, 0.0], [0.0, -3.25, 5.837]], "symbols": ["In", "N", "Ga", "N", "Ga", "N", "In", "N", "Ga", "N", "Ga", "N", "Ga", "N", "Ga", "N", "Ga", "N", "In", "N", "Ga", "N", "Ga", "N", "Ga", "N", "In", "N", "In", "N", "In", "N"], "positions_A": [[1.318, 0.011, 1.97], [3.421, 0.015, 1.839], [3.997, 1.619, 0.945], [0.734, 1.735, 0.902], [1.349, -1.626, 4.894], [3.278, -1.713, 4.956], [3.933, -0.014, 3.882], [0.648, -0.015, 4.004], [1.432, 3.238, 1.922], [3.379, 3.238, 1.952], [3.953, 4.882, 0.971], [0.792, 4.763, 0.912], [1.351, 1.615, 4.885], [3.303, 1.713, 4.944], [3.899, 3.266, 3.9], [0.869, 3.248, 3.849], [6.563, -0.008, 1.965], [8.52, -0.006, 2.094], [9.166, 1.641, 0.95], [5.96, 1.618, 0.932], [6.553, -1.623, 4.831], [8.484, -1.554, 4.809], [9.216, -0.018, 3.906], [6.021, -0.083, 3.815], [6.458, 3.26, 1.964], [8.361, 3.248, 1.984], [9.233, 4.848, 0.984], [5.894, 4.888, 1.062], [6.554, 1.65, 4.874], [8.656, 1.546, 4.823], [9.296, 3.266, 3.841], [5.839, 3.354, 3.825]]}}, "superlattice_before_relaxing": {"cell_A": [[10.562, 0.0, 0.0], [0.0, 6.5, 0.0], [0.0, 0.0, 22.558]], "symbols": ["Ga", "N", "Ga", "N", "Ga", "N", "Ga", "N", "Ga", "N", "Ga", "N", "Ga", "N", "Ga", "N", "Ga", "N", "Ga", "N", "Ga", "N", "Ga", "N", "Ga", "N", "Ga", "N", "Ga", "N", "Ga", "N", "Ga", "N", "Ga", "N", "Ga", "N", "Ga", "N", "Ga", "N", "Ga", "N", "Ga", "N", "Ga", "N", "Ga", "N", "Ga", "N", "Ga", "N", "Ga", "N", "Ga", "N", "Ga", "N", "Ga", "N", "Ga", "N", "In", "N", "Ga", "N", "Ga", "N", "In", "N", "Ga", "N", "Ga", "N", "Ga", "N", "Ga", "N", "Ga", "N", "In", "N", "Ga", "N", "Ga", "N", "Ga", "N", "In", "N", "In", "N", "In", "N", "In", "N", "Ga", "N", "Ga", "N", "In", "N", "Ga", "N", "Ga", "N", "Ga", "N", "Ga", "N", "Ga", "N", "In", "N", "Ga", "N", "Ga", "N", "Ga", "N", "In", "N", "In", "N", "In", "N"], "positions_A": [[1.321, 6.499, 1.81], [3.3, 0.0, 1.795], [3.962, 1.626, 0.911], [0.659, 1.625, 0.926], [1.321, 4.874, 4.531], [3.3, 4.875, 4.516], [3.962, 0.001, 3.633], [0.659, 6.5, 3.647], [1.321, 3.249, 7.252], [3.3, 3.25, 7.238], [3.962, 4.876, 6.354], [0.659, 4.875, 6.368], [1.321, 1.624, 9.973], [3.3, 1.625, 9.959], [3.962, 3.251, 9.075], [0.659, 3.25, 9.089], [1.321, 3.249, 1.81], [3.3, 3.25, 1.795], [3.962, 4.876, 0.911], [0.659, 4.875, 0.926], [1.321, 1.624, 4.531], [3.3, 1.625, 4.516], [3.962, 3.251, 3.633], [0.659, 3.25, 3.647], [1.321, 6.499, 7.252], [3.3, 0.0, 7.238], [3.962, 1.626, 6.354], [0.659, 1.625, 6.368], [1.321, 4.874, 9.973], [3.3, 4.875, 9.959], [3.962, 0.001, 9.075], [0.659, 6.5, 9.089], [6.602, 6.499, 1.81], [8.581, 0.0, 1.795], [9.243, 1.626, 0.911], [5.94, 1.625, 0.926], [6.602, 4.874, 4.531], [8.581, 4.875, 4.516], [9.243, 0.001, 3.633], [5.94, 6.5, 3.647], [6.602, 3.249, 7.252], [8.581, 3.25, 7.238], [9.243, 4.876, 6.354], [5.94, 4.875, 6.368], [6.602, 1.624, 9.973], [8.581, 1.625, 9.959], [9.243, 3.251, 9.075], [5.94, 3.25, 9.089], [6.602, 3.249, 1.81], [8.581, 3.25, 1.795], [9.243, 4.876, 0.911], [5.94, 4.875, 0.926], [6.602, 1.624, 4.531], [8.581, 1.625, 4.516], [9.243, 3.251, 3.633], [5.94, 3.25, 3.647], [6.602, 6.499, 7.252], [8.581, 0.0, 7.238], [9.243, 1.626, 6.354], [5.94, 1.625, 6.368], [6.602, 4.874, 9.973], [8.581, 4.875, 9.959], [9.243, 0.001, 9.075], [5.94, 6.5, 9.089], [1.318, 0.011, 12.854], [3.421, 0.015, 12.723], [3.997, 1.619, 11.829], [0.734, 1.735, 11.786], [1.349, 4.874, 15.778], [3.278, 4.787, 15.841], [3.933, 6.486, 14.766], [0.648, 6.485, 14.888], [1.432, 3.238, 12.806], [3.379, 3.238, 12.837], [3.953, 4.882, 11.856], [0.792, 4.763, 11.796], [1.351, 1.615, 15.77], [3.303, 1.713, 15.829], [3.899, 3.266, 14.785], [0.869, 3.248, 14.734], [6.563, 6.492, 12.849], [8.52, 6.494, 12.979], [9.166, 1.641, 11.835], [5.96, 1.618, 11.816], [6.553, 4.877, 15.716], [8.484, 4.946, 15.693], [9.216, 6.482, 14.791], [6.021, 6.417, 14.699], [6.458, 3.26, 12.848], [8.361, 3.248, 12.869], [9.233, 4.848, 11.868], [5.894, 4.888, 11.946], [6.554, 1.65, 15.759], [8.656, 1.546, 15.707], [9.296, 3.266, 14.725], [5.839, 3.354, 14.71], [1.318, 3.261, 18.691], [3.421, 3.265, 18.56], [3.997, 4.869, 17.666], [0.734, 4.985, 17.623], [1.349, 1.624, 21.615], [3.278, 1.537, 21.677], [3.933, 3.236, 20.603], [0.648, 3.235, 20.725], [1.432, 6.488, 18.643], [3.379, 6.488, 18.673], [3.953, 1.632, 17.692], [0.792, 1.513, 17.633], [1.351, 4.865, 21.606], [3.303, 4.963, 21.665], [3.899, 0.016, 20.621], [0.869, 6.498, 20.57], [6.563, 3.242, 18.686], [8.52, 3.244, 18.815], [9.166, 4.891, 17.671], [5.96, 4.868, 17.653], [6.553, 1.627, 21.552], [8.484, 1.696, 21.53], [9.216, 3.232, 20.627], [6.021, 3.167, 20.536], [6.458, 0.01, 18.685], [8.361, 6.498, 18.705], [9.233, 1.598, 17.705], [5.894, 1.638, 17.783], [6.554, 4.9, 21.595], [8.656, 4.796, 21.544], [9.296, 0.016, 20.562], [5.839, 0.104, 20.546]]}, "superlattice_after_relaxing": {"cell_A": [[10.562, 0.0, 0.0], [0.0, 6.5, 0.0], [0.0, 0.0, 22.558]], "symbols": ["Ga", "N", "Ga", "N", "Ga", "N", "Ga", "N", "Ga", "N", "Ga", "N", "Ga", "N", "Ga", "N", "Ga", "N", "Ga", "N", "Ga", "N", "Ga", "N", "Ga", "N", "Ga", "N", "Ga", "N", "Ga", "N", "Ga", "N", "Ga", "N", "Ga", "N", "Ga", "N", "Ga", "N", "Ga", "N", "Ga", "N", "Ga", "N", "Ga", "N", "Ga", "N", "Ga", "N", "Ga", "N", "Ga", "N", "Ga", "N", "Ga", "N", "Ga", "N", "In", "N", "Ga", "N", "Ga", "N", "In", "N", "Ga", "N", "Ga", "N", "Ga", "N", "Ga", "N", "Ga", "N", "In", "N", "Ga", "N", "Ga", "N", "Ga", "N", "In", "N", "In", "N", "In", "N", "In", "N", "Ga", "N", "Ga", "N", "In", "N", "Ga", "N", "Ga", "N", "Ga", "N", "Ga", "N", "Ga", "N", "In", "N", "Ga", "N", "Ga", "N", "Ga", "N", "In", "N", "In", "N", "In", "N"], "positions_A": [[1.309, 6.506, 1.795], [3.276, 0.011, 1.811], [3.945, 1.601, 0.879], [0.633, 1.607, 0.873], [1.306, 4.875, 4.517], [3.285, 4.872, 4.516], [3.946, 0.003, 3.638], [0.639, 6.5, 3.631], [1.307, 3.25, 7.244], [3.283, 3.251, 7.252], [3.943, 4.875, 6.36], [0.645, 4.878, 6.361], [1.348, 1.651, 9.998], [3.321, 1.64, 10.012], [3.955, 3.25, 9.088], [0.649, 3.249, 9.08], [1.308, 3.237, 1.772], [3.279, 3.236, 1.765], [3.913, 4.895, 0.913], [0.676, 4.885, 0.889], [1.305, 1.622, 4.522], [3.281, 1.627, 4.524], [3.94, 3.245, 3.618], [0.646, 3.246, 3.621], [1.307, 6.499, 7.267], [3.283, -0.001, 7.264], [3.943, 1.625, 6.364], [0.645, 1.62, 6.364], [1.347, 4.849, 9.995], [3.318, 4.862, 10.007], [3.949, 0.001, 9.109], [0.659, 6.5, 9.132], [6.58, 6.512, 1.809], [8.562, -0.004, 1.778], [9.215, 1.637, 0.911], [5.925, 1.623, 0.85], [6.58, 4.873, 4.522], [8.56, 4.876, 4.494], [9.222, 0.0, 3.616], [5.923, 6.512, 3.65], [6.585, 3.25, 7.255], [8.562, 3.249, 7.182], [9.226, 4.876, 6.321], [5.921, 4.875, 6.368], [6.564, 1.627, 9.998], [8.521, 1.619, 9.826], [9.227, 3.248, 9.005], [5.918, 3.248, 9.1], [6.579, 3.237, 1.806], [8.561, 3.248, 1.812], [9.265, 4.856, 0.938], [5.868, 4.876, 1.016], [6.584, 1.626, 4.54], [8.562, 1.621, 4.498], [9.226, 3.246, 3.631], [5.918, 3.237, 3.646], [6.584, 6.5, 7.259], [8.565, -0.0, 7.185], [9.228, 1.623, 6.323], [5.92, 1.624, 6.377], [6.565, 4.875, 9.98], [8.522, 4.88, 9.818], [9.232, 0.002, 9.005], [5.914, 6.504, 9.103], [1.336, -0.003, 12.867], [3.447, 0.001, 12.702], [4.008, 1.644, 11.862], [0.769, 1.749, 11.844], [1.366, 4.874, 15.794], [3.297, 4.793, 15.842], [3.949, 6.485, 14.757], [0.674, 6.487, 14.903], [1.447, 3.25, 12.854], [3.401, 3.254, 12.868], [4.006, 4.861, 11.852], [0.77, 4.748, 11.84], [1.368, 1.62, 15.78], [3.326, 1.712, 15.823], [3.927, 3.273, 14.799], [0.88, 3.253, 14.764], [6.589, 6.48, 12.844], [8.545, 6.496, 12.99], [9.205, 1.629, 11.832], [5.974, 1.621, 11.89], [6.581, 4.879, 15.725], [8.512, 4.948, 15.718], [9.242, 6.484, 14.806], [6.039, 6.402, 14.691], [6.491, 3.275, 12.845], [8.395, 3.252, 12.847], [9.209, 4.868, 11.82], [5.97, 4.885, 11.848], [6.573, 1.646, 15.741], [8.677, 1.552, 15.725], [9.309, 3.273, 14.722], [5.87, 3.366, 14.706], [1.335, 3.261, 18.705], [3.44, 3.264, 18.555], [4.013, 4.87, 17.663], [0.75, 4.979, 17.631], [1.318, 1.594, 21.589], [3.249, 1.521, 21.621], [3.944, 3.235, 20.603], [0.654, 3.235, 20.738], [1.437, 6.49, 18.634], [3.39, 6.49, 18.653], [3.972, 1.632, 17.685], [0.803, 1.521, 17.636], [1.319, 4.891, 21.589], [3.277, 4.975, 21.618], [3.907, 0.013, 20.586], [0.847, 6.495, 20.53], [6.58, 3.241, 18.682], [8.538, 3.247, 18.872], [9.184, 4.891, 17.707], [5.981, 4.869, 17.653], [6.589, 1.625, 21.537], [8.535, 1.707, 21.666], [9.231, 3.234, 20.699], [6.041, 3.164, 20.528], [6.479, 0.011, 18.677], [8.383, 6.501, 18.756], [9.244, 1.604, 17.734], [5.918, 1.638, 17.77], [6.593, 4.899, 21.574], [8.701, 4.788, 21.676], [9.281, 0.016, 20.638], [5.86, 0.102, 20.534]]}, "run_times": ["r²SCAN+rVV10 relaxation of a strained layer in VASP, 2 runs (4 to 32 atoms): 137 to 1,926 s each on 16 vCPUs (AMD EPYC, Intel Xeon).", "r²SCAN and HSE06 levels of a strained layer in VASP, 2 runs (4 to 32 atoms): 349 to 3,648 s each on 16 vCPUs (AMD EPYC).", "r²SCAN levels of a strained layer, without and with spin–orbit coupling, in VASP, 2 runs (4 to 32 atoms): 54 to 859 s each on 16 vCPUs (AMD EPYC).", "r²SCAN relaxation of the superlattice in VASP (128 atoms): 1,785 s on 60 vCPUs (AMD EPYC)."]}